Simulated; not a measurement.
{"formula": "Ag2BeSiS4", "space_group": "I-4", "property": "point defect", "of": {"defect": "N on S's site"}, "method": {"name": "HSE06 supercell at one k-point, with the atoms held where r²SCAN left them after a search in PBEsol, and corrected for its size", "program": "VASP 6.6.1, with our DFT code for the band gap and the permittivities, and pydefect 0.10.1 for the correction", "known_error": "Only two deep acceptors' levels were checked, which were 0.06 and 0.13 eV deeper than measured; it binds localised holes less deeply than our study in r²SCAN, by up to 2 eV in the widest gaps."}, "notes": ["Charges from +1 to −1 were calculated, in a supercell of 48 atoms whose images lie 10.1 Å apart. There, at one mean-value k-point, away from Γ, VASP relaxed eight defect structures with PBEsol, and then, with r²SCAN, the best at each charge that the defect held. A relaxation stops, often at its first step in the second functional, once it is predicted to gain under 4 meV more in the first or 8 meV in the second, and that gain is counted. One that runs out of steps may have up to 50 meV left. The size correction (after Kumagai and Oba) uses a static permittivity of 8.1 to 8.6 by axis.", "Only the nearest neighbours are listed, so longer bonds may be left out.", "The remaining notes are on the crystal's structure and ground state.", "r²SCAN puts Cu's and Ag's filled d levels too high, so such a compound's gap is typically 0.6 to 1.1 eV too narrow, and can close."], "caution": "Some of these results are doubtful; see the notes after them.", "values": {"host_band_gap_eV": 3.38, "stable_charges": [0, -1], "further_charges_may_be_stable": true, "transition_levels": [{"charges": "0/-1", "above_valence_band_eV": 0.43, "below_conduction_band_eV": 2.95}]}, "structure": {"cell": {"a": 5.63, "c": 9.646}, "sites": [["Ag", "2a", 0, 0, 0], ["Ag", "2c", 0, 0.5, 0.25], ["Be", "2b", 0, 0, 0.5], ["Si", "2d", 0, 0.5, 0.75], ["S", "8g", 0.1858, 0.25, 0.6232]], "relaxed_in": "r²SCAN", "starting_structure": "a calculated one from the Alexandria database"}, "ground_state": {"method": "r²SCAN", "program": "our DFT code", "energy_above_hull_meV_per_atom": 0, "magnetic_order": "none"}, "notes_on_the_results": {"notes": ["VASP then ran HSE06 on three of the defect's structures and on the perfect cell, with the atoms held. Those are the states that were stable in r²SCAN or might become so, and the hybrid hasn't tested any other charge. The valence-band top is the perfect cell's highest level, moved by r²SCAN's step from its k-point to the true top, and the gap of 3.4 eV is HSE06's by our DFT code.", "As the Fermi level rises through the gap, the defect's charge goes from 0 to −1. (0/−1) lies 0.43 eV above the valence-band top and 2.95 eV below the conduction-band bottom. No positive state was found to be stable in the gap (but no starting structure put a second hole into the first one's distortion).", "Counting from the valence-band top, the study from r²SCAN's energies, in the same gap, has (0/−1) at 0.62 eV. That study's energy at a charge of 0 isn't plain r²SCAN's, whose self-interaction tends to spread a carrier. The trapped hole's energy is taken from its orbital, as calculated in the same structure without that carrier.", "At a charge of −1, it has 1 Be at 1.61 Å, 1 Si at 1.67 Å and 2 Ag at 2.31 Å, where S had 1 Be at 2.12 Å, 1 Si at 2.14 Å and 2 Ag at 2.56 Å, and lies 0.3 Å off the site. At a charge of 0, with one unpaired electron and 39% of the atoms' spin on one N, it has 1 Be at 1.69 Å, 1 Si at 1.72 Å and 2 Ag at 2.26 Å, where S had 1 Be at 2.12 Å, 1 Si at 2.14 Å and 2 Ag at 2.56 Å, and lies 0.3 Å off the site.", "With self-interaction taken out, the study in r²SCAN traps a hole 0.62 eV from the valence-band top, at a charge of 0. Methods can differ by half an eV or more on such a carrier, even on one structure.", "HSE06 often makes so wide a gap too narrow, by a few tenths of an eV or, in the widest, by over 2 eV, so levels may lie further from one edge or both than is given, and one just inside the true gap may be missed."]}, "run_times": {"this_property": ["Our DFT code, r²SCAN single point (8 atoms, 4×4×4 k-mesh): 11 s on 4 vCPUs (AMD EPYC 7R43).", "Our DFT code, HSE06 single point with band energies (8 atoms, 4×4×4 k-mesh, bands at 1 k-point): 13 s on 16 vCPUs (AMD EPYC).", "Our DFT code, r²SCAN single point with band energies (8 atoms, 5×5×5 k-mesh, bands at 4 k-points): 7 s on 4 vCPUs (Intel Xeon 6975P-C).", "Our DFT code, r²SCAN DFPT Γ-point phonons, permittivity and Born charges with their ground state (8 atoms, 5×5×5 k-mesh, further k-points of its own for the field's response): 87 s on 4 vCPUs (Intel Xeon Platinum 8488C).", "pydefect, finite-size charge corrections, 13 runs: 2 to 3 s each on 4 vCPUs (AMD EPYC), summing to 30 s.", "Its runs, timed or not, include those on the perfect crystal, and the semilocal search for the defect's structures."]}}